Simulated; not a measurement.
{"formula": "Mg2Te3O8", "space_group": "C2/c", "property": "refractive index and optical absorption", "method": {"name": "r²SCAN by independent particles, moved to HSE06's gap, without excitons, local fields, phonons or spin–orbit coupling", "program": "dft", "known_error": "In our tests on 54 crystals with direct gaps over 1.2 eV, it missed the refractive index measured below the gap by 3% on average, while Abbe numbers were about a quarter too high, and absorption near the edge was often only half the measured."}, "notes": ["If p, d or f levels of Te form a band edge, spin–orbit coupling mixes them, which can brighten a weak or forbidden transition, though not one that parity forbids, and can shrink the spread between polarisations.", "Coordinates of k are in the reciprocal axes of the conventional cell.", "The remaining notes are on the crystal's structure and ground state.", "The gap in r²SCAN is typically 20 to 30% too narrow, by our tests."], "values": {"refractive_index_at_long_wavelengths": 1.95, "electronic_permittivity": 3.78, "refractive_index_at_589_nm": 1.99, "refractive_index_at_589_nm_by_polarisation": {"at 35° from a": 1.93, "along b": 1.96, "at 26° from c": 2.09}, "birefringence_at_long_wavelengths": 0.137, "birefringence_at_589_nm": 0.154, "abbe_number": 28, "onset_of_direct_absorption_at_1_per_μm_eV": 4.86, "onset_above_band_gap_eV": 0.09, "onset_of_direct_absorption_at_10_per_μm_eV": 5.13, "direct_absorption_at_589_nm_per_μm": 0, "efficiency_of_an_ideal_solar_cell_0.5_μm_thick_by_direct_absorption_percent": 0.0}, "structure": {"cell": {"a": 12.64, "b": 5.232, "c": 11.616, "beta": 98.52}, "sites": [["Mg", "8f", 0.2322, 0.1917, 0.3528], ["Te", "4e", 0, 0.8405, 0.25], ["Te", "8f", 0.1366, 0.1881, 0.0568], ["O", "8f", 0.0804, 0.0659, 0.3528], ["O", "8f", 0.1143, 0.1334, 0.636], ["O", "8f", 0.2005, 0.3544, 0.1926], ["O", "8f", 0.2369, 0.4916, 0.9733]], "relaxed_in": "r²SCAN", "starting_structure": "a calculated one from the Materials Project"}, "ground_state": {"method": "r²SCAN", "program": "dft", "energy_above_hull_meV_per_atom": 0, "magnetic_order": "none"}, "notes_on_the_results": {"notes": ["Every transition is moved up by 0.81 eV, which makes the least direct gap 4.86 eV, as in HSE06. The band gap in HSE06 is 4.77 eV, and without phonons nothing is absorbed between the two.", "The transition across r²SCAN's least direct gap, at the zone-boundary point k = (0.5, 0.5, −0.5), is weak: its Kane energy 2|p|²/m is 0.77 eV, as a mean over polarisations. The first transition at that point whose mean Kane energy is 1 eV or more lies 0.53 eV higher.", "Some polarisation reaches 1 per μm at 4.86 eV, and at 5.00 eV all of them do, a spread of 0.14 eV. The first polarisation lies at 16° from a and the last along b, 90° apart.", "Up to 12 eV, the mean ε₂, smoothed, has peaks of 4.4 at 6.0 eV and 5.1 at 7.5 eV.", "The onsets share the error of HSE06's gap. In our tests on crystals other than halides to which it gave 4 to 6 eV, HSE06 missed 14 measured band gaps by 0.4 eV on average, nearly always too narrow, and 28 edges of absorption by as much, either way."]}, "run_times": {"this_property": ["HSE06 single point with band energies (26 atoms, 15 k-points, bands at 3 k-points): 28 s on 16 vCPUs (Intel Xeon).", "r²SCAN single point with independent-particle optics, 2 runs (26 atoms, 48 k-points): 38 s (1 k-point for the optics, 46 empty bands) and 12 min (81 empty bands) on 4 vCPUs (AMD EPYC).", "Together these used 57 vCPU-minutes."]}}